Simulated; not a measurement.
{"material": "amorphous Ta₆₃Si₂₄Ti₁₃ oxide", "nominal_atomic_percent": {"O": 69.83, "Si": 7.24, "Ta": 19.0, "Ti": 3.92}, "how_its_cells_were_made": "The learned potential PET-MAD-S 1.6 cooled 6 melts of about 98 atoms (starting temperature 3700 to 4400 K) at 81 to 98 K/ps, with its pressure corrected to DFT's, to 45% of their starting temperature, and then to 300 K in a few ps. VASP, in r²SCAN+rVV10 without spin, then relaxed each glass's atoms and volume at 0 K. Springs kept the hot anions from pairing. So fast a quench leaves more disorder than a real glass has, and the composition may really crystallise or unmix.", "cell": "Number 5 of 6. One cell's values scatter about the glass's.", "atoms_in_the_cell": {"O": 72, "Si": 8, "Ta": 20, "Ti": 3}, "structure": {"method": "A learned potential's quench, last relaxed in r²SCAN+rVV10 by our DFT code.", "cubic_cell_side_angstrom": 11.216, "positions_angstrom": {"O": [[4.82, 6.84, 1.36], [8.78, 1.76, 9.4], [2.07, 7.4, 4.29], [10.25, 0.34, 7.97], [6.0, 0.23, 10.47], [10.95, 9.73, 6.15], [2.39, 9.76, 6.0], [5.43, 1.38, 2.3], [3.31, 2.72, 3.91], [10.02, 0.83, 4.88], [1.32, 10.26, 3.04], [5.76, 3.36, 4.46], [1.27, 10.72, 8.76], [4.23, 5.59, 3.86], [1.22, 7.38, 7.01], [6.23, 8.74, 5.61], [8.7, 4.64, 8.79], [1.96, 1.83, 8.2], [10.66, 5.84, 5.46], [6.88, 6.72, 11.08], [10.85, 8.76, 8.52], [9.97, 8.75, 0.92], [6.87, 8.05, 2.56], [6.64, 5.89, 4.88], [10.39, 3.2, 4.14], [5.72, 0.7, 5.51], [1.79, 5.21, 0.17], [7.26, 3.51, 0.6], [8.68, 7.63, 4.91], [1.7, 0.14, 0.66], [1.31, 2.4, 5.46], [8.52, 3.94, 5.91], [4.42, 4.3, 0.28], [9.45, 9.42, 3.17], [5.55, 5.06, 7.14], [7.98, 2.38, 3.08], [0.59, 7.49, 10.75], [8.99, 7.27, 9.81], [6.27, 4.91, 9.63], [5.07, 9.89, 1.36], [2.71, 8.7, 8.61], [7.95, 6.42, 7.07], [10.54, 3.06, 7.47], [11.06, 6.02, 1.65], [8.34, 1.53, 6.51], [3.56, 11.18, 9.88], [2.48, 2.56, 10.73], [5.28, 10.32, 8.04], [10.55, 0.3, 1.79], [3.69, 6.14, 9.57], [9.7, 10.49, 10.39], [2.06, 4.74, 6.25], [8.0, 10.23, 7.51], [4.27, 7.32, 6.84], [1.23, 1.71, 2.82], [1.5, 4.4, 8.76], [0.01, 1.39, 10.2], [7.42, 10.64, 2.61], [1.19, 4.31, 3.39], [7.45, 9.6, 0.41], [7.95, 10.52, 5.11], [8.15, 1.05, 0.87], [9.03, 5.32, 3.48], [4.1, 8.6, 3.45], [4.16, 3.53, 8.83], [3.68, 0.04, 4.04], [6.21, 7.4, 8.38], [2.18, 7.31, 1.67], [6.32, 4.95, 2.46], [5.04, 8.9, 10.18], [9.76, 3.34, 1.43], [6.68, 2.89, 8.04]], "Si": [[8.29, 2.58, 1.46], [5.71, 4.91, 3.95], [1.11, 6.53, 0.76], [1.67, 2.81, 3.93], [4.97, 10.5, 9.65], [0.94, 0.32, 2.06], [9.98, 0.65, 9.54], [5.59, 4.02, 8.38]], "Ta": [[6.06, 8.25, 0.85], [2.71, 9.7, 4.17], [10.3, 8.5, 10.26], [10.51, 4.54, 2.7], [6.28, 0.08, 1.15], [8.6, 2.91, 7.92], [8.89, 2.37, 4.76], [1.89, 0.88, 10.06], [9.13, 10.33, 1.48], [7.83, 8.95, 3.96], [7.68, 6.21, 8.99], [6.02, 5.02, 0.59], [2.82, 4.29, 10.08], [1.18, 3.17, 7.25], [4.21, 7.65, 8.74], [6.43, 10.39, 6.5], [4.85, 1.68, 4.07], [1.27, 6.27, 5.6], [9.55, 10.91, 6.35], [1.2, 9.34, 7.53]], "Ti": [[8.8, 5.82, 5.32], [5.97, 6.71, 6.51], [3.51, 6.99, 2.88]]}}, "density": {"method": "The volume that VASP's r²SCAN+rVV10 gave after the learned potential's quench.", "known_error": "It was 4% from the measured density (root mean square) in 45 oxide glasses and dense films.", "g_per_cm3": 6.05}, "thermal_conductivity": {"method": "Calculated by the harmonic theory of Allen and Feldman, in r²SCAN+rVV10 without spin, by our plane-wave PAW DFT code. That relaxed the cell's atoms again at its volume, to 0.003 eV/Å, and found its force constants by perturbation theory, at 500 eV and Γ. They were interpolated to 4×4×4 wavevectors, with the long-ranged forces of the Born charges. A mode's diffusivity sums its couplings to the others by the heat flux, and we gave that sum's delta function a Gaussian's standard deviation of 1.2 meV, which is four spacings of the lower half of the modes. The modes have Bose–Einstein statistics, and the structure is frozen at every temperature. Anharmonicity, the long free paths of sound waves, any electrons' heat and a film's interfaces are left out.", "known_error": "It usually reads low, and it failed its check on films. For about 55 bulk oxide glasses at room temperature, it gave a median 0.8 of the measured value, and 0.65 to 1.1 for eight in ten. About a quarter of those were measured as diffusivities, which we multiplied by our own heat capacities. For 19 oxide and nitride films the median was 0.8 too, but that range was 0.5 to 1.6, and it predicted the changes between one laboratory's films no better than assuming none. In–Zn and In–Ga–Zn oxides read 0.45 to 0.75, and no oxide of Hf or Zr could be checked. Other temperatures are nearly unchecked, and the cold values can be much lower still, as Si₃N₄'s was at 100 K.", "at_300_k_w_per_m_k": 0.619, "along_x_y_and_z_at_300_k_w_per_m_k": [0.638, 0.618, 0.601], "by_temperature_w_per_m_k": {"100 K": 0.329, "150 K": 0.435, "200 K": 0.512, "250 K": 0.572, "300 K": 0.619, "400 K": 0.685, "500 K": 0.726, "600 K": 0.753}}, "dielectric_response": {"method": "Perturbation theory in r²SCAN+rVV10 by our DFT code, on a shifted 2×2×2 mesh, with the ions' part from the harmonic modes at Γ. One soft mode can dominate that part in a cell.", "known_error": "These weren't themselves checked against measurements. In 356 oxide cells both constants were a median 2% above those of a method in VASP, whose static constant erred by about 25% against measured oxides. That one was 1.6 to 1.8 times too high for five of nine films with much La or Zr, and only 0.4 to 0.6 of the four highest measured constants, those of Nb₂O₅, SrTa₂O₆, LaLuO₃ and a bismuth borate.", "electronic_dielectric_constant": 3.8, "static_dielectric_constant": 14.3, "mean_born_charges_e": {"O": -2.29, "Si": 4.14, "Ta": 5.84, "Ti": 5.0}}, "run_times": ["r²SCAN+rVV10 relaxation, perturbation theory with a field and Allen–Feldman sums in our DFT code (103 atoms): 563 s on 16 vCPUs (AMD EPYC)."]}